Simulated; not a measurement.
{"material": "GaN/Al₀.₅₆₂₅Ga₀.₄₃₇₅N on GaN(10−10)", "family": "junctions of wurtzite nitrides and oxides", "design": {"substrate": "GaN", "face": "10-10", "first": "GaN", "second": "Al0.5625Ga0.4375N"}, "junction": "GaN/Al₀.₅₆₂₅Ga₀.₄₃₇₅N on GaN(10−10)", "substrate": "GaN", "face": "10-10", "method": "VASP. Each layer is strained to the substrate's lattice and relaxed in r²SCAN+rVV10. Its band edges are HSE06's, plus the shift that spin–orbit coupling gives the valence edge in r²SCAN. A superlattice of the two, relaxed in r²SCAN, lines them up. An alloy's conduction edge is the centre of its lowest unfolded valley.", "check_against_measurements": {"summary": "Against ten measured wurtzite junctions, all with GaN or ZnO as one side, changes in the barrier for holes were worse than predicting none. That comes from ScAlN on GaN, which missed a second-hand value (Jin et al., 2020, as quoted by Lonergan et al., 2026) by 0.79 eV. Our DFT code gives the same barrier within 0.01, and the cause is unchecked. Scandium was left out of these rules after that was seen. The other nine missed by 0.07 on average, where their measured barriers average only 0.11 and none is over 0.25, so they miss the bar too. Of four barriers for electrons, two came out at about half the measured value, and one at over twice it. Larger barriers are unchecked, and the gaps weren't scored.", "properties": {"barrier for electrons": {"bar": "missed, with only four measured junctions against the six needed, which were 0.18 eV off on barriers that average 0.33", "least_change_taken_as_resolved": "0.35 eV"}, "barrier for holes": {"bar": "missed, with an error in a change of 0.25 eV, or 0.09 without one junction with scandium, where predicting no change has 0.17 and the bar is half of that", "least_change_taken_as_resolved": "0.35 eV"}}, "failed": {"barrier for holes, counting one junction with scandium, which was then left out of the family": "an error in a change of 0.25 eV, against a bar of 0.09 and 0.17 for predicting no change"}}, "limits": "The atoms are at rest and the interfaces abrupt. Each layer is taken as coherent and uniform, whether or not it could be grown so. This method's gaps are mostly too small, by up to about 0.3 eV in cubic III–V compounds, 0.5 in cubic II–VI ones and 0.9 in ZnO, so it can close a narrow gap that is really open. An alloy's small cell can split its top valence bands without any strain, which lifts its valence edge. The small cell also mixes the valleys, so the conduction edge can lie 0.3 eV above the cell's lowest level, and is then uncertain by about 0.1.", "definition": "A barrier is the step in energy that a carrier meets in passing from the first layer into the second, as the mean of the superlattice's two interfaces. For electrons it is the second layer's conduction edge less the first's, and for holes the first layer's valence edge less the second's.", "barriers_eV": {"HSE06": {"electrons": 0.554, "holes": 0.338}, "HSE06 with spin–orbit coupling": {"electrons": 0.554, "holes": 0.341}}, "alignment_as_calculated": "of type I, with both carriers in the first layer, though its smaller barrier is near enough to zero for the method's error to change the type", "first_layer": {"material": "GaN", "cell": "four atoms", "unstrained_a_by_Vegards_law_A": 3.182, "mean_strain_in_plane_percent": 0.0, "strain_along_growth_axis_percent": -0.0, "mean_tensile_stress_in_plane_GPa": 0.0, "mean_bond_lengths_A": {"Ga–N": 1.947}, "band_gap_eV": {"HSE06": 3.224, "HSE06 with spin–orbit coupling": 3.222}, "HSE06_valleys_above_conduction_edge_eV": {"Γ": [-0.0], "U": [2.18, 2.18, 2.18], "K": [3.11], "M": [3.15, 3.15, 3.15]}, "r2SCAN_splitting_of_top_two_valence_bands_eV": 0.004, "structure_before_relaxing": {"cell_A": [[5.181, 0.0, 0.0], [0.0, 3.182, 0.0], [0.0, -1.591, 2.756]], "symbols": ["Ga", "N", "Ga", "N"], "positions_A": [[1.295, 0.0, 1.837], [3.238, 0.0, 1.837], [3.886, 1.591, 0.919], [0.648, 1.591, 0.919]]}, "structure_after_relaxing": {"cell_A": [[5.181, 0.0, 0.0], [0.0, 3.182, 0.0], [0.0, -1.591, 2.756]], "symbols": ["Ga", "N", "Ga", "N"], "positions_A": [[1.291, 0.0, 1.837], [3.243, 0.0, 1.837], [3.881, 1.591, 0.919], [0.652, 1.591, 0.919]]}}, "second_layer": {"material": "Al0.5625Ga0.4375N", "cell": "one special quasirandom structure of 32 atoms", "unstrained_a_by_Vegards_law_A": 3.137, "mean_strain_in_plane_percent": 1.89, "strain_along_growth_axis_percent": -1.1, "mean_tensile_stress_in_plane_GPa": 7.5, "mean_bond_lengths_A": {"Al–N": 1.909, "Ga–N": 1.96}, "band_gap_eV": {"HSE06": 4.117, "HSE06 with spin–orbit coupling": 4.117}, "HSE06_valleys_above_conduction_edge_eV": {"Γ": [0.0], "U": [1.51, 1.43, 1.51], "K": [1.95], "M": [2.57, 2.23, 2.56]}, "r2SCAN_splitting_of_top_two_valence_bands_by_strain_and_the_cells_low_symmetry_eV": 0.139, "structure_before_relaxing": {"cell_A": [[10.362, 0.0, 0.0], [0.0, 6.364, 0.0], [0.0, -3.182, 5.373]], "symbols": ["Al", "N", "Al", "N", "Ga", "N", "Al", "N", "Al", "N", "Ga", "N", "Ga", "N", "Al", "N", "Ga", "N", "Al", "N", "Al", "N", "Ga", "N", "Al", "N", "Ga", "N", "Al", "N", "Ga", "N"], "positions_A": [[1.295, 0.0, 1.791], [3.238, 0.0, 1.791], [3.886, 1.591, 0.895], [0.648, 1.591, 0.895], [1.295, -1.591, 4.477], [3.238, -1.591, 4.477], [3.886, 0.0, 3.582], [0.648, 0.0, 3.582], [1.295, 3.182, 1.791], [3.238, 3.182, 1.791], [3.886, 4.773, 0.895], [0.648, 4.773, 0.895], [1.295, 1.591, 4.477], [3.238, 1.591, 4.477], [3.886, 3.182, 3.582], [0.648, 3.182, 3.582], [6.476, 0.0, 1.791], [8.419, 0.0, 1.791], [9.067, 1.591, 0.895], [5.829, 1.591, 0.895], [6.476, -1.591, 4.477], [8.419, -1.591, 4.477], [9.067, 0.0, 3.582], [5.829, 0.0, 3.582], [6.476, 3.182, 1.791], [8.419, 3.182, 1.791], [9.067, 4.773, 0.895], [5.829, 4.773, 0.895], [6.476, 1.591, 4.477], [8.419, 1.591, 4.477], [9.067, 3.182, 3.582], [5.829, 3.182, 3.582]]}, "structure_after_relaxing": {"cell_A": [[10.362, 0.0, 0.0], [0.0, 6.364, 0.0], [0.0, -3.182, 5.374]], "symbols": ["Al", "N", "Al", "N", "Ga", "N", "Al", "N", "Al", "N", "Ga", "N", "Ga", "N", "Al", "N", "Ga", "N", "Al", "N", "Al", "N", "Ga", "N", "Al", "N", "Ga", "N", "Al", "N", "Ga", "N"], "positions_A": [[1.299, 0.01, 1.784], [3.228, 0.039, 1.798], [3.882, 1.594, 0.902], [0.634, 1.594, 0.942], [1.32, -1.591, 4.478], [3.307, -1.593, 4.463], [3.893, -0.001, 3.58], [0.669, -0.001, 3.56], [1.301, 3.174, 1.786], [3.223, 3.143, 1.801], [3.886, 4.77, 0.909], [0.698, 4.771, 0.947], [1.322, 1.594, 4.471], [3.296, 1.593, 4.425], [3.902, 3.183, 3.578], [0.66, 3.185, 3.558], [6.47, 0.009, 1.786], [8.439, 0.036, 1.756], [9.063, 1.597, 0.895], [5.797, 1.628, 0.892], [6.444, -1.59, 4.479], [8.373, -1.591, 4.507], [9.058, -0.002, 3.593], [5.812, -0.001, 3.628], [6.462, 3.173, 1.79], [8.38, 3.142, 1.757], [9.067, 4.765, 0.901], [5.861, 4.738, 0.896], [6.445, 1.59, 4.47], [8.36, 1.589, 4.467], [9.047, 3.182, 3.587], [5.832, 3.183, 3.591]]}}, "superlattice_before_relaxing": {"cell_A": [[10.362, 0.0, 0.0], [0.0, 6.364, 0.0], [0.0, 0.0, 21.77]], "symbols": ["Ga", "N", "Ga", "N", "Ga", "N", "Ga", "N", "Ga", "N", "Ga", "N", "Ga", "N", "Ga", "N", "Ga", "N", "Ga", "N", "Ga", "N", "Ga", "N", "Ga", "N", "Ga", "N", "Ga", "N", "Ga", "N", "Ga", "N", "Ga", "N", "Ga", "N", "Ga", "N", "Ga", "N", "Ga", "N", "Ga", "N", "Ga", "N", "Ga", "N", "Ga", "N", "Ga", "N", "Ga", "N", "Ga", "N", "Ga", "N", "Ga", "N", "Ga", "N", "Al", "N", "Al", "N", "Ga", "N", "Al", "N", "Al", "N", "Ga", "N", "Ga", "N", "Al", "N", "Ga", "N", "Al", "N", "Al", "N", "Ga", "N", "Al", "N", "Ga", "N", "Al", "N", "Ga", "N", "Al", "N", "Al", "N", "Ga", "N", "Al", "N", "Al", "N", "Ga", "N", "Ga", "N", "Al", "N", "Ga", "N", "Al", "N", "Al", "N", "Ga", "N", "Al", "N", "Ga", "N", "Al", "N", "Ga", "N"], "positions_A": [[1.291, 0.0, 1.837], [3.243, -0.0, 1.837], [3.881, 1.591, 0.919], [0.652, 1.591, 0.919], [1.291, 4.773, 4.593], [3.243, 4.773, 4.593], [3.881, 6.364, 3.674], [0.652, 0.0, 3.674], [1.291, 3.182, 7.348], [3.243, 3.182, 7.348], [3.881, 4.773, 6.43], [0.652, 4.773, 6.43], [1.291, 1.591, 10.104], [3.243, 1.591, 10.104], [3.881, 3.182, 9.185], [0.652, 3.182, 9.186], [1.291, 3.182, 1.837], [3.243, 3.182, 1.837], [3.881, 4.773, 0.919], [0.652, 4.773, 0.919], [1.291, 1.591, 4.593], [3.243, 1.591, 4.593], [3.881, 3.182, 3.674], [0.652, 3.182, 3.674], [1.291, 0.0, 7.348], [3.243, -0.0, 7.348], [3.881, 1.591, 6.43], [0.652, 1.591, 6.43], [1.291, 4.773, 10.104], [3.243, 4.773, 10.104], [3.881, 6.364, 9.185], [0.652, -0.0, 9.186], [6.472, 0.0, 1.837], [8.424, -0.0, 1.837], [9.062, 1.591, 0.919], [5.833, 1.591, 0.919], [6.472, 4.773, 4.593], [8.424, 4.773, 4.593], [9.062, 6.364, 3.674], [5.833, 0.0, 3.674], [6.472, 3.182, 7.348], [8.424, 3.182, 7.348], [9.062, 4.773, 6.43], [5.833, 4.773, 6.43], [6.472, 1.591, 10.104], [8.424, 1.591, 10.104], [9.062, 3.182, 9.185], [5.833, 3.182, 9.186], [6.472, 3.182, 1.837], [8.424, 3.182, 1.837], [9.062, 4.773, 0.919], [5.833, 4.773, 0.919], [6.472, 1.591, 4.593], [8.424, 1.591, 4.593], [9.062, 3.182, 3.674], [5.833, 3.182, 3.674], [6.472, 0.0, 7.348], [8.424, -0.0, 7.348], [9.062, 1.591, 6.43], [5.833, 1.591, 6.43], [6.472, 4.773, 10.104], [8.424, 4.773, 10.104], [9.062, 6.364, 9.185], [5.833, -0.0, 9.186], [1.299, 0.01, 12.806], [3.228, 0.039, 12.82], [3.882, 1.594, 11.925], [0.634, 1.594, 11.965], [1.32, 4.773, 15.5], [3.307, 4.771, 15.486], [3.893, 6.363, 14.602], [0.669, 6.363, 14.583], [1.301, 3.174, 12.808], [3.223, 3.143, 12.824], [3.886, 4.77, 11.932], [0.698, 4.771, 11.969], [1.322, 1.594, 15.493], [3.296, 1.593, 15.447], [3.902, 3.183, 14.6], [0.66, 3.185, 14.581], [6.47, 0.009, 12.808], [8.439, 0.036, 12.779], [9.063, 1.597, 11.918], [5.797, 1.628, 11.914], [6.444, 4.774, 15.502], [8.373, 4.773, 15.53], [9.058, 6.362, 14.616], [5.812, 6.363, 14.651], [6.462, 3.173, 12.813], [8.38, 3.142, 12.78], [9.067, 4.765, 11.924], [5.861, 4.738, 11.919], [6.445, 1.59, 15.493], [8.36, 1.589, 15.49], [9.047, 3.182, 14.609], [5.832, 3.183, 14.614], [1.299, 3.192, 18.18], [3.228, 3.221, 18.194], [3.882, 4.776, 17.298], [0.634, 4.776, 17.339], [1.32, 1.591, 20.874], [3.307, 1.589, 20.86], [3.893, 3.181, 19.976], [0.669, 3.181, 19.956], [1.301, 6.356, 18.182], [3.223, 6.325, 18.198], [3.886, 1.588, 17.305], [0.698, 1.589, 17.343], [1.322, 4.776, 20.867], [3.296, 4.775, 20.821], [3.902, 0.001, 19.974], [0.66, 0.003, 19.954], [6.47, 3.191, 18.182], [8.439, 3.218, 18.152], [9.063, 4.779, 17.291], [5.797, 4.81, 17.288], [6.444, 1.592, 20.875], [8.373, 1.591, 20.903], [9.058, 3.18, 19.989], [5.812, 3.181, 20.025], [6.462, 6.355, 18.186], [8.38, 6.324, 18.154], [9.067, 1.583, 17.297], [5.861, 1.556, 17.292], [6.445, 4.772, 20.867], [8.36, 4.771, 20.864], [9.047, 0.0, 19.983], [5.832, 0.001, 19.987]]}, "superlattice_after_relaxing": {"cell_A": [[10.362, 0.0, 0.0], [0.0, 6.364, 0.0], [0.0, 0.0, 21.77]], "symbols": ["Ga", "N", "Ga", "N", "Ga", "N", "Ga", "N", "Ga", "N", "Ga", "N", "Ga", "N", "Ga", "N", "Ga", "N", "Ga", "N", "Ga", "N", "Ga", "N", "Ga", "N", "Ga", "N", "Ga", "N", "Ga", "N", "Ga", "N", "Ga", "N", "Ga", "N", "Ga", "N", "Ga", "N", "Ga", "N", "Ga", "N", "Ga", "N", "Ga", "N", "Ga", "N", "Ga", "N", "Ga", "N", "Ga", "N", "Ga", "N", "Ga", "N", "Ga", "N", "Al", "N", "Al", "N", "Ga", "N", "Al", "N", "Al", "N", "Ga", "N", "Ga", "N", "Al", "N", "Ga", "N", "Al", "N", "Al", "N", "Ga", "N", "Al", "N", "Ga", "N", "Al", "N", "Ga", "N", "Al", "N", "Al", "N", "Ga", "N", "Al", "N", "Al", "N", "Ga", "N", "Ga", "N", "Al", "N", "Ga", "N", "Al", "N", "Al", "N", "Ga", "N", "Al", "N", "Ga", "N", "Al", "N", "Ga", "N"], "positions_A": [[1.294, 0.0, 1.84], [3.25, 0.001, 1.832], [3.896, 1.59, 0.908], [0.657, 1.59, 0.918], [1.297, 4.773, 4.597], [3.25, 4.773, 4.595], [3.887, 6.364, 3.672], [0.659, -0.0, 3.678], [1.298, 3.181, 7.352], [3.25, 3.179, 7.354], [3.887, 4.773, 6.436], [0.659, 4.773, 6.436], [1.297, 1.592, 10.118], [3.259, 1.592, 10.149], [3.888, 3.174, 9.193], [0.66, 3.179, 9.189], [1.295, 3.181, 1.839], [3.251, 3.181, 1.83], [3.896, 4.774, 0.915], [0.655, 4.773, 0.922], [1.297, 1.591, 4.596], [3.249, 1.591, 4.592], [3.887, 3.182, 3.672], [0.659, 3.182, 3.678], [1.298, 0.001, 7.353], [3.251, 0.003, 7.356], [3.887, 1.591, 6.43], [0.659, 1.591, 6.433], [1.297, 4.773, 10.103], [3.25, 4.773, 10.096], [3.888, 6.372, 9.196], [0.661, 0.004, 9.191], [6.477, 0.0, 1.829], [8.431, 0.001, 1.848], [9.057, 1.59, 0.92], [5.853, 1.588, 0.886], [6.476, 4.773, 4.589], [8.429, 4.773, 4.599], [9.068, 6.364, 3.68], [5.838, -0.0, 3.667], [6.477, 3.18, 7.345], [8.43, 3.179, 7.348], [9.067, 4.773, 6.436], [5.839, 4.774, 6.43], [6.477, 1.596, 10.12], [8.444, 1.592, 10.136], [9.066, 3.175, 9.183], [5.841, 3.178, 9.181], [6.476, 3.181, 1.824], [8.43, 3.18, 1.847], [9.057, 4.773, 0.927], [5.851, 4.776, 0.89], [6.477, 1.591, 4.588], [8.429, 1.591, 4.596], [9.068, 3.182, 3.68], [5.839, 3.182, 3.665], [6.477, 0.002, 7.352], [8.429, 0.003, 7.351], [9.068, 1.59, 6.43], [5.839, 1.59, 6.426], [6.476, 4.769, 10.102], [8.433, 4.773, 10.082], [9.066, 6.372, 9.187], [5.843, 0.004, 9.193], [1.295, 0.009, 12.803], [3.22, 0.038, 12.827], [3.866, 1.595, 11.937], [0.63, 1.595, 11.965], [1.314, 4.772, 15.495], [3.302, 4.771, 15.485], [3.888, 6.363, 14.606], [0.663, 6.363, 14.578], [1.297, 3.174, 12.806], [3.214, 3.144, 12.832], [3.872, 4.77, 11.936], [0.695, 4.771, 11.964], [1.315, 1.593, 15.489], [3.29, 1.593, 15.449], [3.896, 3.184, 14.603], [0.653, 3.184, 14.576], [6.465, 0.009, 12.817], [8.432, 0.037, 12.766], [9.071, 1.599, 11.914], [5.776, 1.63, 11.949], [6.439, 4.774, 15.505], [8.367, 4.774, 15.524], [9.052, 6.362, 14.609], [5.806, 6.363, 14.659], [6.458, 3.173, 12.824], [8.373, 3.144, 12.768], [9.073, 4.766, 11.913], [5.843, 4.736, 11.948], [6.44, 1.591, 15.498], [8.354, 1.59, 15.486], [9.041, 3.183, 14.603], [5.827, 3.184, 14.621], [1.292, 3.193, 18.176], [3.221, 3.225, 18.191], [3.876, 4.776, 17.294], [0.627, 4.776, 17.333], [1.314, 1.589, 20.858], [3.29, 1.588, 20.814], [3.887, 3.188, 19.971], [0.661, 3.183, 19.951], [1.293, 6.354, 18.177], [3.215, 6.321, 18.192], [3.88, 1.588, 17.308], [0.693, 1.589, 17.34], [1.314, 4.775, 20.865], [3.288, 4.776, 20.828], [3.895, -0.006, 19.966], [0.651, -0.002, 19.947], [6.465, 3.192, 18.185], [8.433, 3.222, 18.151], [9.057, 4.779, 17.285], [5.791, 4.808, 17.289], [6.44, 1.586, 20.862], [8.354, 1.591, 20.869], [9.054, 3.187, 19.99], [5.804, 3.183, 20.032], [6.455, 6.353, 18.184], [8.373, 6.322, 18.15], [9.061, 1.584, 17.297], [5.856, 1.557, 17.296], [6.441, 4.777, 20.869], [8.351, 4.772, 20.883], [9.042, -0.006, 19.98], [5.823, -0.002, 19.982]]}, "run_times": ["r²SCAN+rVV10 relaxation of a strained layer in VASP, 2 runs (4 to 32 atoms): 87 to 784 s each on 16 vCPUs (AMD EPYC, Intel Xeon).", "r²SCAN and HSE06 levels of a strained layer in VASP, 2 runs (4 to 32 atoms): 257 to 1,352 s each on 16 vCPUs (AMD EPYC, Intel Xeon).", "r²SCAN levels of a strained layer, without and with spin–orbit coupling, in VASP, 2 runs (4 to 32 atoms): 47 to 595 s each on 16 vCPUs (AMD EPYC, Intel Xeon).", "r²SCAN relaxation of the superlattice in VASP (128 atoms): 838 s on 60 vCPUs (AMD EPYC)."]}